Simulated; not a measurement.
{"defect": "a vacancy of O", "place": "0.3 Å into the Si from interface 1, stretched Si(001) under SiO₂", "stack": "SiO₂ on stretched Si(001)", "series": ["the vacancy at site 208 in a stack of SiO₂ on Si(001) (model 3), and in stacks of the same bonding, by the stack's biaxial strain"], "model": "The clean cell has 208 atoms and is 11.1 × 11.1 Å in the plane. It repeats 18 Å of Si and 12 Å of amorphous SiO₂, with no vacuum. In the plane the Si is stretched by 1.5% from r²SCAN's lattice constant (a = 5.444 Å), and the oxide with it. The film is one small, fully bonded network of about 2.1 g/cm³, which stands in for the glass. The channel's atoms with one, two and three bonds to O number 2, 5 and 2 at interface 1, and 2, 5 and 0 at interface 2. The cell has the bonds of a model of SiO₂ on Si(001). That is one of 48 networks that were annealed by switching bonds under a model of springs, with six H atoms on chosen sorts of site. The learned potential PET-MAD relaxed the lowest, and r²SCAN chose among eight for a low energy, a clean gap, a small field in the channel and a usual density. The cell was aged until 47 anneals and pushes with PET-MAD proposed nothing that r²SCAN put 0.01 eV lower. r²SCAN then relaxed its atoms and its period. A real interface has many local structures, and this is only one. The disorder of so small a cell leaves a built-in field of about 0.5 V/nm in the film, in HSE06, which shifts its levels with depth.", "method": "Plane-wave PAW DFT in our DFT code, with waves that fade out about a cutoff of 510 eV and end at 561, the one k-point (¼, ¼, ¼) and 0.01 eV of Gaussian smearing. The meta-GGA r²SCAN and the screened hybrid HSE06 each relaxed all the atoms, at a fixed lattice. The learned potential PET-MAD, which knows no charge, relaxed 46 starts near this site and proposed 16 forms. Rough neutral single points, and then the relaxed states' orbitals, suggested which charges could be stable with the Fermi level between about -1.6 and 2.5 eV on HSE06's scale below. No charge past ±4 was tried, nor past ±2 in a cell that differs from the clean one only by an O atom or an added H. r²SCAN relaxed the likeliest forms, and some that were built by rule, with the charge +2, +1 or 0. In each charge that it held, it also relaxed any new form among the lowest two that another learned potential found from those forms and 32 or more distortions. That search had two rounds, whose starts and forms are counted together, repeats included. The second had more and other distortions, and handed up to twice as many forms to r²SCAN. HSE06 relaxed the lowest of them and further starts, with the charge 0. Each charge's lowest state was then solved again, in every functional, with a free spin and a search for lower electronic states. A charge counts only if it stays at the defect. Its periodic images are removed by this study's own solution of Komsa and Pasquarello's model, with a Gaussian charge and a fitted dipole between layers of calculated permittivity, lined up at the far atoms. As a check, HSE06 relaxed each state again in a cell of twice the area, without that search. A layer's band edges are calculated apart, in the same functional on a k-mesh, and lined up by the potential at its inner atoms. They are the bulk material's, and lack a thin layer's confinement, though a monolayer's are those of the lone sheet. A crystal's have r²SCAN's shift from spin–orbit coupling, which nothing else has, and a glass's lie in the tails of its bands. No energy has vibrations or temperature.", "known_errors": "Against 10 measured levels of dangling bonds at Si and SiC under SiO₂, HSE06 was 0.58 eV off on average (28% of the gap). That failed our check, as it did no better between like cases than predicting no change. On Si its +1/0 levels were on average 0.31 eV too low (28%), and its 0/−1 levels 0.13 eV too high (12%). On SiC those of a C adatom over a second-layer C, which may not be the measured centre, were 2.01 eV too high (62%). Against 46 measured levels of main-group defects in bulk crystals, placed in the middle of such stacks' channels, HSE06 gave a value for 43, and was 0.13 eV off on average (7% of the gap). That missed our marks, but beat predicting no change between like cases. Against 24 measured levels of transition metals placed likewise, HSE06 was 0.18 eV off on average (13% of the gap). That passed our check. Against 9 measured levels in insulators, which are less surely assigned, HSE06 gave a value for 7, and was 0.54 eV off on average (8% of the insulator's calculated gap), mostly too low. That missed our marks, but beat predicting no change between like cases. Against 36 measured valence offsets at insulators, HSE06 was 0.73 eV off on average (36% of their size), mostly too low. That missed our marks, but beat predicting no change between like cases. HSE06's isotropic hyperfine couplings were a median of 22% from 9 measured ones. That missed our marks, but beat predicting no change between like cases. A 4×4 k-mesh moved r²SCAN's formation energies of seven defects by up to 0.03 eV (about 1%) in a stack on Si that is 12 Å wide, and a Si vacancy's by 0.18 eV (about 5%) in one of 11 Å. The search for forms had one round unless the method says two, and it can miss a lower one, above all in a glass. After one round, a harder search put some charge over 0.1 eV lower in r²SCAN in 18 of 70 random defects, by 0.55 eV on average (19% of those formation energies) and up to 1.3. After two, a third round did so in 8 of 50 others, by 0.47 eV on average (23% of those formation energies) and up to 1.0. A state with fewer than two unpaired electrons had our DFT code's light search for lower electronic states, and its standard one lowered none of 180 such states. In 139 defects, VASP's r²SCAN levels on the same structures differed by 0.02 eV on average (0.8% of the first layer's HSE06 gap).", "notes": ["Other charges were tried only in r²SCAN, which gave none that HSE06 took up. This cell can't show a shallow level."], "conventions": "Edges, levels and orbitals count from each functional's own valence edge of Si, where that layer comes nearest to the defect. A formation energy has the Fermi level there, and exchanges atoms with O₂ molecules. Atoms keep their numbers in the clean stack. The near atoms' places count from the defect's centre, with z across the layers. Each is at its periodic image nearest that, so a bond may cross the cell's edge. An IAO charge is an atom's charge in our DFT code's intrinsic atomic orbitals.", "the_site_in_the_clean_stack_in_HSE06": {"atoms": [{"atom": "O208", "bonds_angstrom": ["Si 1.646", "Si 1.656"], "bond_angles_degrees": [141.9], "iao_charge": -0.88}], "distances_between_its_neighbours_angstrom": [3.12]}, "band_edges_eV": {"HSE06": {"Si": {"valence": 0.0, "conduction": 0.88}, "amorphous SiO₂": {"valence": -3.51, "conduction": 3.96}}, "HISS": {"Si": {"valence": 0.0, "conduction": 1.14}, "amorphous SiO₂": {"valence": -4.03, "conduction": 4.52}}, "TASK": {"Si": {"valence": 0.0, "conduction": 0.73}, "amorphous SiO₂": {"valence": -3.33, "conduction": 5.16}}, "r²SCAN": {"Si": {"valence": 0.0, "conduction": 0.51}, "amorphous SiO₂": {"valence": -2.94, "conduction": 3.43}}, "G₀W₀ from HSE06, in the bulk crystal, on HSE06's scale, with no like correction to the defect's levels": {"known_error": "G₀W₀'s edges aren't shown to be better than the hybrids'. It has no vertex terms or vibrations, its gap of Si is 1.41 eV, or 26% over the 1.12 measured at room temperature, and a start from r²SCAN made seven crystals' gaps 6 to 15% narrower.", "Si": {"valence": -0.55, "conduction": 0.61}}}, "lowest held charges as the Fermi level rises through the gap of Si": {"HSE06": ["0"], "HISS": ["0"], "TASK": ["0"], "r²SCAN": ["0"]}, "charge_states": [{"charge": "0", "formation_energy_eV": {"HSE06": 5.17, "HISS": 5.59, "r²SCAN": 5.33}, "in_HSE06": {"net_spin_moment_mu_B": 0, "atoms": [{"atom": "Si99", "bonds_angstrom": {"O190": 1.663, "Si91": 2.384, "Si92": 2.385}, "bond_angles_degrees": [103.9, 106.1, 110.2], "iao_charge": 0.56, "iao_charge_in_the_clean_stack": 1.09}, {"atom": "Si98", "bonds_angstrom": {"O203": 1.662, "Si95": 2.299, "Si90": 2.337}, "bond_angles_degrees": [101.0, 106.1, 113.5], "iao_charge": 0.55, "iao_charge_in_the_clean_stack": 1.06}], "distances_across_the_defect_angstrom": {"Si99–Si98": 2.69}, "largest_move_of_a_host_atom_angstrom": {"within 5 Å": 0.24, "beyond": 0.17}, "included_correction_for_periodic_images_eV": 0.0, "near_atoms_angstrom": {"Si98": [1.05, -0.8, -0.56], "Si99": [-1.1, 0.82, -0.54], "O203": [1.91, -1.48, 0.69], "O190": [-1.94, 1.47, 0.74], "Si90": [0.01, -2.58, -1.67], "O108": [-0.72, -3.02, -0.22], "Si92": [-0.18, 2.56, -1.89], "Si95": [2.73, 0.17, -1.78], "Si91": [-2.79, -0.22, -1.86], "O200": [1.84, 1.95, 2.04], "Si84": [1.29, 1.32, -3.25], "Si81": [-1.48, -1.56, -3.24], "Si105": [2.44, 2.98, 0.9], "Si123": [3.24, -2.15, 1.33], "Si131": [-3.3, 2.04, 1.41], "O166": [-1.29, -0.72, 3.87], "Si100": [1.05, 4.06, -0.58]}}, "change of HSE06's formation energy in a cell of twice the area, eV": 0.01, "higher_forms_without_the_electronic_search": {"r²SCAN": [{"eV_higher": 0.75, "net_spin_moment_mu_B": 0, "new_bonds_angstrom": {"Si82–Si98": 2.57, "Si90–Si99": 2.42}, "broken_bonds_angstrom": {"Si82–Si90": 3.89}}]}}], "to_add_to_HSE06's_formation_energies_eV": {"with O from amorphous SiO₂ that is in equilibrium with the element Si": -4.29}, "charges_tried_and_not_held": {"r²SCAN": {"+2": "a hole lay in the stack's own filled states, wholly or in part", "+1": "a hole lay in the stack's own filled states, wholly or in part"}}, "agreement_of_the_functionals": {"formation_energies_of_one_sign": "1 of 1"}, "run_times": ["r²SCAN relaxation in our DFT code, 11 runs (207 to 208 atoms): 33 to 331 s each on 16 vCPUs (AMD EPYC, Intel Xeon).", "search of the defect's forms with the learned potential PET-MAD, 2 runs (207 atoms): 352 to 536 s each on 16 vCPUs (AMD EPYC).", "r²SCAN single point with a search for lower states in our DFT code, 2 runs (207 to 208 atoms): 78 to 145 s each on 16 vCPUs (AMD EPYC, Intel Xeon).", "r²SCAN rough single points on the proposed forms in our DFT code, 2 runs (207 atoms): 73 to 123 s each on 16 vCPUs (Intel Xeon).", "relaxations with a learned potential, and not DFT, 2 runs (207 atoms): 5 to 10 s each on one shared H100.", "HSE06 relaxation in our DFT code (208 atoms): 215 s on 16 vCPUs (AMD EPYC).", "HSE06 single point with a search for lower states in our DFT code, 2 runs (207 to 208 atoms): 25 s each on one H200.", "HSE06 relaxation in our DFT code, 3 runs (207 to 416 atoms): 14 to 31 s each on one H200.", "HISS single point with a search for lower states in our DFT code, 2 runs (207 to 208 atoms): 40 to 53 s each on one H200.", "TASK single point with a search for lower states in our DFT code, 2 runs (207 to 208 atoms): 73 to 124 s each on 16 vCPUs (AMD EPYC)."]}